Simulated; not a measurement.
{"formula": "C5H9NS2", "space_group": "P-1", "property": "band gap", "method": {"name": "HSE06, without phonons or spin–orbit coupling, but for the values that name the coupling", "program": "dft", "known_error": "In our tests on crystals of molecules or rare-gas atoms, HSE06's gap was 2 to 4.6 eV narrower than our G₀W₀'s and 3.8 narrower than one measured band gap, though 0.3 above one edge of absorption."}, "notes": ["Coordinates of k are in the reciprocal axes of the conventional cell."], "values": {"band_gap_eV": 4.06, "gap_type": "indirect", "valence_top_at": "zone-boundary point k = (0, 0.5, 0)", "conduction_bottom_at": "zone-boundary point k = (0.5, 0.5, 0.5)", "least_direct_gap_eV": 4.23, "least_direct_gap_at": "zone-boundary point k = (0.5, 0.5, 0.5)", "band_gap_with_spin_orbit_eV": 4.06}, "structure": {"cell": {"a": 6.446, "b": 7.456, "c": 7.89, "alpha": 91.26, "beta": 71.96, "gamma": 73.69}, "sites": [["C", "2i", 0.0299, 0.0405, 0.2726], ["C", "2i", 0.0465, 0.235, 0.312], ["C", "2i", 0.1754, 0.4518, 0.6986], ["C", "2i", 0.2126, 0.2927, 0.1538], ["C", "2i", 0.4599, 0.224, 0.1462], ["H", "2i", 0.013, 0.9697, 0.8501], ["H", "2i", 0.1032, 0.9906, 0.6185], ["H", "2i", 0.1011, 0.2409, 0.4305], ["H", "2i", 0.1921, 0.9335, 0.2567], ["H", "2i", 0.1945, 0.2462, 0.0279], ["H", "2i", 0.3186, 0.642, 0.5628], ["H", "2i", 0.4294, 0.7331, 0.9701], ["H", "2i", 0.4797, 0.2784, 0.2678], ["H", "2i", 0.4828, 0.9297, 0.8638], ["N", "2i", 0.1747, 0.6219, 0.6521], ["S", "2i", 0.1015, 0.5509, 0.1814], ["S", "2i", 0.4031, 0.2598, 0.6495]], "relaxed_in": "r²SCAN+rVV10", "starting_structure": "a measured one from the Crystallography Open Database"}, "ground_state": {"method": "r²SCAN+rVV10", "program": "dft", "energy_above_hull_meV_per_atom": 99, "band_gap_eV": 3.21, "magnetic_order": "none"}, "notes_on_the_results": {"notes": ["Spin–orbit coupling doesn't change the gap in r²SCAN on this structure, and so is taken not to change HSE06's.", "The remaining notes are on the crystal's structure and ground state.", "Its volume ends 6% smaller than in the measured structure from which it began. The calculation leaves out thermal and zero-point expansion."]}, "run_times": {"this_property": ["HSE06 single point with band energies (34 atoms, 18 k-points, bands at 7 k-points): 10 s on 16 vCPUs (AMD EPYC).", "r²SCAN single point, 2 runs (34 atoms): 4 s (36 k-points) and 6 s (120 k-points) on 16 vCPUs (AMD EPYC).", "r²SCAN single point with band energies, 3 runs (34 atoms, 36 k-points): from 8 s (bands at 30 k-points) to 17 s (bands at 146 k-points) on 16 vCPUs (Intel Xeon), summing to 40 s.", "r²SCAN+SOC single point with band energies (34 atoms, 36 k-points, with a search for the band edges over many further k-points): 25 s on 16 vCPUs (Intel Xeon).", "Together these used 23 vCPU-minutes.", "Of these, the runs added for a study of the band edges with spin–orbit coupling (methods run: r²SCAN, r²SCAN+SOC) used 20 vCPU-minutes.", "A calculation may also rest on runs that weren't added for it."]}}